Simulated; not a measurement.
{"series": "The Ga–Sc system: Hall coefficients", "what_changes": "the structure, and the share of Sc where the formulas differ", "about": "These values are gathered from the members' own records, and the series may have further members that aren't given here. A pair of members is compared in the methods that have both. The methods disagree on it if two put it in opposite orders, each by more than any stated margin, and it's otherwise too close to tell if one is within that margin. Signs are counted likewise. A percentage is null where the mean size is within the margin. Agreement between methods doesn't show that they're right.", "quantities": [{"quantity": "the mean weak-field Hall coefficient at 295 K, for equal mean free paths, in 1e-10 m³/C", "methods_and_checks": ["Plane-wave PAW DFT, on perfect crystals at zero pressure, some of which may really be disordered, or stable only at another pressure or temperature. The main method is r²SCAN. Every method takes the main one's 0 K lattice. The transport is semiclassical, and the scattering isn't calculated: all states are assumed to have equal paths. The mean is a third of the Hall tensor's trace, and is negative for electrons. Our Hall coefficients missed their lab check, which was fixed beforehand for equal paths. In 15 nonmagnetic compounds at room temperature, two of them silicides and none an aluminide, the main method's differed from the measured ones by a median 59%, with one sign wrong, and 5 of 14 elements' signs were wrong too. For equal times the compounds' differed by 57%, with no sign wrong. With the phonons' own scattering they differed by 39%, with no sign wrong, in the 14 that gave a value. Most of the measurements are of films or were read off figures, and three doubtful ones were left out. Other studies of three of our worst misses, which we looked for only afterwards, differ from those used by up to tenfold and lie nearer to ours, so these figures may overstate our errors up to twofold."], "members": [{"member": "ScGa3 (Pm-3m)", "r²SCAN": -1.69, "PBEsol": -1.27, "LAK": -2.39, "HSE06": -1.92, "r²SCAN with spin–orbit coupling": -1.66}, {"member": "Sc5Ga3 (P6_3/mcm)"}]}, {"quantity": "the mean weak-field Hall coefficient at 295 K, for equal relaxation times, in 1e-10 m³/C", "methods_and_checks": ["Plane-wave PAW DFT, on perfect crystals at zero pressure, some of which may really be disordered, or stable only at another pressure or temperature. The main method is r²SCAN. Every method takes the main one's 0 K lattice. The transport is semiclassical, and the scattering isn't calculated: all states are assumed to have equal times. The mean is a third of the Hall tensor's trace, and is negative for electrons. Our Hall coefficients missed their lab check, which was fixed beforehand for equal paths. In 15 nonmagnetic compounds at room temperature, two of them silicides and none an aluminide, the main method's differed from the measured ones by a median 59%, with one sign wrong, and 5 of 14 elements' signs were wrong too. For equal times the compounds' differed by 57%, with no sign wrong. With the phonons' own scattering they differed by 39%, with no sign wrong, in the 14 that gave a value. Most of the measurements are of films or were read off figures, and three doubtful ones were left out. Other studies of three of our worst misses, which we looked for only afterwards, differ from those used by up to tenfold and lie nearer to ours, so these figures may overstate our errors up to twofold."], "members": [{"member": "ScGa3 (Pm-3m)", "r²SCAN": -2.93, "PBEsol": -2.8, "LAK": -3.13, "HSE06": -2.95, "r²SCAN with spin–orbit coupling": -2.93}, {"member": "Sc5Ga3 (P6_3/mcm)"}]}, {"quantity": "the transverse magnetoresistance at 295 K, in 10 T and for a path of 10 nm, in %", "methods_and_checks": ["Plane-wave PAW DFT, on perfect crystals at zero pressure, some of which may really be disordered, or stable only at another pressure or temperature. The main method is r²SCAN. Every method takes the main one's 0 K lattice. The transport is semiclassical, and the scattering isn't calculated: all states are assumed to have equal paths. It's a mean over three axes at right angles, and has no lab check."], "members": [{"member": "ScGa3 (Pm-3m)", "r²SCAN": 1.2, "PBEsol": 1.3, "LAK": 1.2, "HSE06": 1.2, "r²SCAN with spin–orbit coupling": 1.2}, {"member": "Sc5Ga3 (P6_3/mcm)"}]}]}